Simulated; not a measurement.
{"formula": "LaVF6", "space_group": "Fm-3m", "property": "refractive index and optical absorption", "method": {"name": "r²SCAN+U by independent particles, moved to HSE06's gap, without excitons, local fields, phonons or spin–orbit coupling", "program": "dft", "known_error": "We have no test on magnets, and in our tests on 54 other crystals with direct gaps over 1.2 eV, it missed the refractive index measured below the gap by 3% on average."}, "notes": ["In a magnet one shift for all transitions is crude, and those within an ion's own shell, which colour many such crystals, are missing. Its magnetic order, with its orbitals, has less symmetry than the given structure, and so adds to any difference between polarisations. Domains, or warmth, would average that part out. r²SCAN+U misplaces the f levels of La, so the transitions from or to them are unreliable.", "The onsets share the error of HSE06's gap. In our tests on 44 magnetic insulators of 3d metals, HSE06 missed the measured gap, mostly an edge of absorption, by 0.7 eV on average, and was usually too wide.", "The remaining notes are on the crystal's structure and ground state.", "In our tests on five chlorides and bromides, the gap in r²SCAN with a U was up to 1.5 eV too narrow. We have tested no fluoride, whose gap may be several eV too narrow.", "r²SCAN+U can choose the wrong magnetic order, or give one to a crystal that really has none."], "caution": "The crystal's structure or ground state is in some doubt; see the notes after the results.", "structure": {"cell": {"a": 8.547}, "sites": [["La", "4a", 0, 0, 0], ["V", "4b", 0.5, 0.5, 0.5], ["F", "24e", 0.2728, 0, 0]], "relaxed_in": "r²SCAN+U (U = 1 eV on V)", "starting_structure": "a calculated one from the Alexandria database"}, "values": {"refractive_index_at_long_wavelengths": 1.42, "electronic_permittivity": 2.02, "refractive_index_at_589_nm": 1.43, "abbe_number": 62, "onset_of_direct_absorption_at_1_per_μm_eV": 3.76, "onset_above_band_gap_eV": 0.2, "onset_of_direct_absorption_at_10_per_μm_eV": 7.49, "direct_absorption_at_589_nm_per_μm": 0, "efficiency_of_an_ideal_solar_cell_0.5_μm_thick_by_direct_absorption_percent": 0.2}, "ground_state": {"method": "r²SCAN+U", "program": "dft", "energy_above_hull_meV_per_atom": 93, "magnetic_order": "ferromagnetic", "kind_of_order_is_decided_in_this_method": false}, "notes_on_the_results": {"notes": ["Every transition is moved up by 1.83 eV, which makes the least direct gap 3.73 eV, as in HSE06. The band gap in HSE06 is 3.56 eV, and without phonons nothing is absorbed between the two.", "The transition across r²SCAN+U's least direct gap, at X, is forbidden or nearly so: its Kane energy 2|p|²/m is under 0.01 eV. No transition at that point up to 3.0 eV higher has a mean Kane energy of 1 eV.", "Up to 11 eV, the mean ε₂, smoothed, has peaks of 0.18 at 6.0 eV, 1.2 at 7.8 eV, 0.75 at 9.0 eV and 2.0 at 9.9 eV.", "The remaining notes are on the crystal's structure and ground state.", "The magnetic order is undecided, since the lowest states are too close to rank with confidence.", "The gap depends on the order: in r²SCAN+U and on the same k-points, another state, with opposed spins and no net moment, has a gap that is 0.09 eV wider."]}, "run_times": {"this_property": ["HSE06 single point with band energies (8 atoms, 50 k-points, bands at 2 k-points, spin-polarised): 91 s on 16 vCPUs (AMD EPYC).", "r²SCAN+U single point with independent-particle optics, 2 runs (8 atoms, 6×6×6 k-mesh, spin-polarised): 37 s (1 k-point for the optics, 31 empty bands) and 8.6 min (48 empty bands) on 4 vCPUs (AMD EPYC).", "Together these used 61 vCPU-minutes."]}}